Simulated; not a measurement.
{"formula": "Si", "space_group": "Fd-3m", "property": "a dopant's or impurity's charge states, levels and formation energy", "of": {"defect": "Cr on Si's site"}, "series": ["Guests on Si's site in Si (Fd-3m)", "Cr on Si's site in different crystals"], "results": {"r²SCAN": {"method": {"name": "r²SCAN supercell at one k-point, searched from several starting structures in PBEsol, corrected for its size, and set against HSE06's band edges, with the energies of the states that are stable or nearly so from a larger supercell of 128 atoms at four k-points", "program": "VASP 6.6.1 for the supercells and the alignment of the band edges, and our DFT code for the host's permittivities, gap in HSE06 and competing phases, with our own scripts for the search, the relaxations and the size correction", "known_error": "As it's run here, against 45 measured levels of 3d metals on a site (19 in Si or Ge), this method was 0.21 eV off on average, or 17% of the gap (101% at worst), and mostly too high, where guessing mid-gap is 24% off. Any that it didn't find in the gap (8) count as at its edge. That missed our pass mark, since it often mistook the change from one guest to another. As it's run here, 30 levels of 3d metals were 0.19 eV from measured ones on average, or 22% of their mean depth, and mostly too high. Any that it didn't find in the gap (1) count as at its edge. The tests of the method as it's run here weren't blind: the calculation, and our rules for which values count, were refined after results on those cases had been seen, though nothing was fitted to them. With earlier builds and no larger supercell, a blind test passed our mark on 28 levels of Ti to Cu, nearly all in tetrahedral semiconductors, whose depths were 0.18 eV from measured ones on average (21% of the mean depth), though both in gaps of over 3.5 eV were 0.8 eV too high. Formation energies were checked only for 8 interstitial 3d metals in Si, and were 0.43 eV (16%) from measured ones on average, and mostly too low.", "formation_energies": "They are VASP's, all lowered by 0.01 eV, which is our DFT code's difference from it on single points at a charge of 0, each with its own elements. That is because VASP's PAW files here are lighter."}, "values": {"host_band_gap_in_HSE06_eV": 1.14, "stable_charges": [0, -1], "further_charges_may_be_stable": true, "transition_levels": [{"charges": "0/-1", "above_valence_band_eV": 1.06, "below_conduction_band_eV": 0.08}], "formation_energy_with_fermi_level_at_valence_band_top_eV": {"+2": 4.08, "+1": 3.31, "0": 3.17, "-1": 4.24, "-2": 5.88}, "formation_energy_with_fermi_level_in_mid_gap_eV": 3.17, "growth_for_these_energies": {"favours_the_defect": "most", "chemical_potentials_from_elements_at_0_K_eV": {"Cr": -0.79, "Si": 0.0}, "in_equilibrium_with": ["solid CrSi₂ from the Materials Project"]}, "unpaired_electrons": {"0": 2, "-1": 3}}, "bader_charges": {"method": "Bader's partition of r²SCAN's density in our DFT code, on VASP's structures and spins, in units of e. They are usually much smaller than formal charges.", "doubt": "For this defect, or for many in silicon, our DFT code warned of the partition, or left some electrons in basins without a nucleus. So all these charges may be far off.", "by_the_cell's_charge": {"0": {"guest": 0.63, "atom_that_it_replaces": 0.0, "nearest_neighbours": [{"element": "Si", "count": 4, "mean_charge": -0.12, "in_the_perfect_crystal": 0.0}]}, "−1": {"guest": 0.62, "atom_that_it_replaces": 0.0, "nearest_neighbours": [{"element": "Si", "count": 4, "mean_charge": -0.02, "in_the_perfect_crystal": 0.0}]}}}, "second_code": {"method": "Our DFT code repeated the stable states in r²SCAN as single points on VASP's structures and spins, with its own PAW files and its own energies of the elements. It then searched each for a lower electronic state, with the spin free and the atoms held. The structures, the band edges, any change in a larger supercell and any hydrogen-like estimate are taken from the first calculation, so those aren't checked.", "levels_above_valence_band": {"(0/−1)": {"VASP_eV": 1.06, "dft_eV": 1.06, "difference_as_percent_of_the_gap": -0.4}}, "formation_energy_from_the_elements_in_mid_gap": {"VASP_eV": 2.39, "dft_eV": 2.38, "difference_as_percent": -0.6}, "search_by_charge": {"0": "It found no state more than 0.05 eV lower.", "−1": "It found no state more than 0.05 eV lower."}}}, "HSE06": {"method": {"name": "HSE06 supercell at one k-point, with the atoms relaxed from where r²SCAN left them after a search in PBEsol, and corrected for its size, with r²SCAN's changes of energy in a larger supercell of 128 atoms at four k-points", "program": "Our DFT code, after the semilocal runs in VASP 6.6.1, with our own scripts for the search, the relaxations and the size correction", "known_error": "As it's run here, against 45 measured levels of 3d metals on a site (19 in Si or Ge), this method was 0.18 eV off on average, or 16% of the gap (101% at worst), where guessing mid-gap is 24% off. Any that it didn't find in the gap (7) count as at its edge. That missed our pass mark, since it often mistook the change from one guest to another. As it's run here, 30 levels of 3d metals were 0.18 eV from measured ones on average, or 21% of their mean depth. Any that it didn't find in the gap (5) count as at its edge. The tests of the method as it's run here weren't blind: the calculation, and our rules for which values count, were refined after results on those cases had been seen, though nothing was fitted to them."}, "values": {"host_band_gap_eV": 1.14, "stable_charges": null, "transition_levels": [{"charges": "+1/0", "above_valence_band_eV": null, "below_conduction_band_eV": null}, {"charges": "0/-1", "above_valence_band_eV": 0.91, "below_conduction_band_eV": 0.23}], "capture_of_a_carrier": {"check_of_the_relaxation_energy": {"method": "r²SCAN in VASP, on its own structures, corrected for each cell's size", "in_the_first_supercell_at_one_k_point_eV": 0.15, "in_128_atoms_with_four_k_points_eV": 0.07, "note": "With those four the defect's level is a partly filled band, which can hide a real Jahn–Teller distortion, so that cell's value may itself be too low."}, "doubt": "In r²SCAN a larger supercell with four k-points makes the relaxation energy 53% lower. With those four the defect's level is a partly filled band, which can hide a real Jahn–Teller distortion, so that cell's value may itself be too low. Neither cell's value is known to be right. This capture's own is the first cell's, so it and the distance, Huang–Rhys factor, barrier and emission that go with it can't be trusted. The zero-phonon line doesn't depend on it.", "charge_before": -1, "captures": "hole", "zero_phonon_line_eV": 0.91, "relaxation_energy_eV": 0.18, "mean_phonon_energy_meV": 32, "huang_rhys_factor": null, "classical_barrier_to_nonradiative_capture_eV": null, "emission_peak_if_radiative_eV": null, "emission_width_at_300_K_eV": null}}}, "DD-RSH-CAM": {"method": {"name": "DD-RSH-CAM supercell at one k-point, with the atoms relaxed from where r²SCAN left them after a search in PBEsol, and corrected for its size, with r²SCAN's changes of energy in a larger supercell of 128 atoms at four k-points", "program": "Our DFT code, after the semilocal runs in VASP 6.6.1, with our own scripts for the search, the relaxations and the size correction", "known_error": "As it's run here, against 42 measured levels of 3d metals on a site (19 in Si or Ge), this method was 0.23 eV off on average, or 19% of the gap (89% at worst), where guessing mid-gap is 24% off. Any that it didn't find in the gap (7) count as at its edge. That missed our pass mark, since it often mistook the change from one guest to another. It gave no value for 3 more. As it's run here, 27 levels of 3d metals were 0.44 eV from measured ones on average, or 51% of their mean depth. We count that as a miss. Any that it didn't find in the gap (7) count as at its edge. It gave no value for 3 more, which may be the harder ones. The tests of the method as it's run here weren't blind: the calculation, and our rules for which values count, were refined after results on those cases had been seen, though nothing was fitted to them."}, "values": {"host_band_gap_eV": 1.09, "stable_charges": null, "transition_levels": [{"charges": "+1/0", "above_valence_band_eV": null, "below_conduction_band_eV": null}, {"charges": "0/-1", "above_valence_band_eV": 0.87, "below_conduction_band_eV": 0.22}], "capture_of_a_carrier": {"check_of_the_relaxation_energy": {"method": "r²SCAN in VASP, on its own structures, corrected for each cell's size", "in_the_first_supercell_at_one_k_point_eV": 0.15, "in_128_atoms_with_four_k_points_eV": 0.07, "note": "With those four the defect's level is a partly filled band, which can hide a real Jahn–Teller distortion, so that cell's value may itself be too low."}, "doubt": "In r²SCAN a larger supercell with four k-points makes the relaxation energy 53% lower. With those four the defect's level is a partly filled band, which can hide a real Jahn–Teller distortion, so that cell's value may itself be too low. Neither cell's value is known to be right. This capture's own is the first cell's, so it and the distance, Huang–Rhys factor, barrier and emission that go with it can't be trusted. The zero-phonon line doesn't depend on it.", "charge_before": -1, "captures": "hole", "zero_phonon_line_eV": 0.87, "relaxation_energy_eV": 0.19, "mean_phonon_energy_meV": 30, "huang_rhys_factor": null, "classical_barrier_to_nonradiative_capture_eV": null, "emission_peak_if_radiative_eV": null, "emission_width_at_300_K_eV": null}}}}, "formation_energy_from_the_elements_in_mid_gap": {"about": "The guest comes from its element at 0 K, and any atom that it replaces returns to its own, so no compound limits their chemical potentials. The Fermi level is in the middle of HSE06's gap, and each method has its own lowest charge there. The elements have r²SCAN's structures and magnetic orders in each method, but for weak moments and moves worth under 0.05 eV, and any change that r²SCAN found in a larger supercell is added in each. Unless it's noted otherwise, the r²SCAN and rev-vdW-DF2 values are VASP's, shifted by our DFT code's difference from it on single points in r²SCAN. The HSE06 value comes from the same code and supercells as its levels, with no dispersion forces. The rev-vdW-DF2 value comes from single points in VASP on r²SCAN's structures and spins, at each charge within 0.5 eV of the lowest in r²SCAN. HSE06's and rev-vdW-DF2's formation energies haven't been checked against measurements.", "r²SCAN": {"program": "VASP, shifted towards our DFT code", "charge": 0, "energy_eV": 2.38}, "HSE06": {"no_value": "It isn't settled in this method."}, "rev-vdW-DF2": {"program": "VASP, shifted towards our DFT code", "charge": 0, "energy_eV": 2.5}, "agreement": {"on_the_sign": "they agree", "spread_eV": 0.12, "spread_as_percent_of_the_mean_size": 5}}, "explaining_quantities": {"about": "These are for the first supercell, and the charges that came out stable, except those whose energy is only an estimate. Each functional relaxes from the last one's structure, and stops once it's predicted to gain under 8 meV more (16 in r²SCAN, after its first step), so distances may be a few hundredths of an Å off its own minimum, or still the last one's. One k-point can split bonds that should be equal, by as much as 6% for a soft centre in a narrow gap, and so a splitting of that size doesn't show a real distortion. A guest's move off its site may be false too. Orbitals are Kohn–Sham ones at the supercell's one k-point, which misses the band edges, and count from that functional's own valence-band top with no correction for the cell's charge, so they aren't transition levels. The nearest atoms needn't all be bonded.", "host_band_edges_on_r²SCAN's_structure_with_the_mean_potentials_aligned": {"r²SCAN": {"valence_band_top_eV": 0.0, "conduction_band_bottom_eV": 0.79}, "HSE06": {"valence_band_top_eV": -0.26, "conduction_band_bottom_eV": 0.88}}, "host_static_permittivity_in_r²SCAN_principal_values": [11.7, 11.7, 11.7], "r²SCAN": {"moments_and_shares": "within VASP's atomic spheres", "nearest_atoms_of_the_replaced_atom_Å": {"Si": [2.35, 2.35, 2.36, 2.36]}, "by_charge": {"0": {"nearest_atoms_Å": {"Si": [2.4, 2.4, 2.42, 2.43]}, "largest_move_of_a_host_atom_Å": 0.12, "the_cell's_moment_μB": 2, "moment_on_the_guest_μB": 2.57, "highest_filled_orbital": {"eV": -0.13, "percent_on_the_guest": 18}, "lowest_empty_orbital": {"eV": 0.71, "percent_on_the_guest": 57}}, "-1": {"nearest_atoms_Å": {"Si": [2.39, 2.4, 2.4, 2.4]}, "guest_off_its_site_Å": 0.07, "largest_move_of_a_host_atom_Å": 0.11, "the_cell's_moment_μB": 3, "moment_on_the_guest_μB": 2.78, "highest_filled_orbital": {"eV": 0.44, "percent_on_the_guest": 53}, "lowest_empty_orbital": {"eV": 1.07, "percent_on_the_guest": 50}}}}, "HSE06": {"moments_and_shares": "Hirshfeld's and Voronoi's, in our DFT code", "nearest_atoms_of_the_replaced_atom_Å": {"Si": [2.35, 2.35, 2.36, 2.36]}, "by_charge": {"+1": {"is_settled": false, "nearest_atoms_Å": {"Si": [2.48, 2.48, 2.48, 2.48]}, "guest_off_its_site_Å": 0.27, "largest_move_of_a_host_atom_Å": 0.27, "the_cell's_moment_μB": 3, "moment_on_the_guest_μB": 3.4, "highest_filled_orbital": {"eV": -0.42, "percent_on_the_guest": 3}, "lowest_empty_orbital": {"eV": 0.41, "percent_on_the_guest": 12}}, "0": {"is_settled": false, "nearest_atoms_Å": {"Si": [2.42, 2.42, 2.44, 2.45]}, "largest_move_of_a_host_atom_Å": 0.14, "the_cell's_moment_μB": 2, "moment_on_the_guest_μB": 3.08, "highest_filled_orbital": {"eV": -0.13, "percent_on_the_guest": 10}, "lowest_empty_orbital": {"eV": 1.09, "percent_on_the_guest": 33}}, "-1": {"is_settled": false, "nearest_atoms_Å": {"Si": [2.4, 2.41, 2.41, 2.41]}, "guest_off_its_site_Å": 0.09, "largest_move_of_a_host_atom_Å": 0.14, "the_cell's_moment_μB": 3, "moment_on_the_guest_μB": 3.3, "highest_filled_orbital": {"eV": 0.28, "percent_on_the_guest": 26}, "lowest_empty_orbital": {"eV": 1.48, "percent_on_the_guest": 28}}}}, "DD-RSH-CAM": {"moments_and_shares": "Hirshfeld's and Voronoi's, in our DFT code", "nearest_atoms_of_the_replaced_atom_Å": {"Si": [2.35, 2.35, 2.36, 2.36]}, "by_charge": {"+1": {"is_settled": false, "nearest_atoms_Å": {"Si": [2.51, 2.51, 2.53, 2.53]}, "guest_off_its_site_Å": 0.33, "largest_move_of_a_host_atom_Å": 0.35, "the_cell's_moment_μB": 3, "moment_on_the_guest_μB": 3.69, "highest_filled_orbital": {"eV": -0.23, "percent_on_the_guest": 13}, "lowest_empty_orbital": {"eV": 0.61, "percent_on_the_guest": 10}}, "0": {"is_settled": false, "nearest_atoms_Å": {"Si": [2.46, 2.46, 2.47, 2.47]}, "largest_move_of_a_host_atom_Å": 0.19, "the_cell's_moment_μB": 2, "moment_on_the_guest_μB": 3.42, "highest_filled_orbital": {"eV": 0.0, "percent_on_the_guest": 9}, "lowest_empty_orbital": {"eV": 1.12, "percent_on_the_guest": 27}}, "-1": {"is_settled": false, "nearest_atoms_Å": {"Si": [2.42, 2.43, 2.44, 2.44]}, "guest_off_its_site_Å": 0.09, "largest_move_of_a_host_atom_Å": 0.16, "the_cell's_moment_μB": 3, "moment_on_the_guest_μB": 3.59, "highest_filled_orbital": {"eV": 0.21, "percent_on_the_guest": 22}, "lowest_empty_orbital": {"eV": 1.48, "percent_on_the_guest": 22}}}}}, "structure": {"host": {"relaxed_in": "r²SCAN", "relaxed_by": "our DFT code", "origin_choice": 2, "cell": {"a": 5.444}, "sites": [["Si", "8a", 0.125, 0.125, 0.125]], "starting_structure": "a measured one from the Crystallography Open Database"}, "defect_in_r²SCAN": {"supercell_vectors_Å": [[8.167, -8.167, 0.0], [8.167, 0.0, 8.167], [0.0, -8.167, 8.167]], "the_16_nearest_atoms_from_the_guest_by_charge_Å": {"0": [["Si", -1.41, 1.45, 1.29], ["Si", 1.45, -1.42, 1.29], ["Si", -1.34, -1.34, -1.52], ["Si", 1.35, 1.35, -1.5], ["Si", 0.0, -2.73, 2.61], ["Si", -2.73, 0.01, 2.61], ["Si", 2.76, 0.02, 2.6], ["Si", 0.03, 2.76, 2.6], ["Si", -2.7, -2.71, -0.16], ["Si", 2.73, 2.73, -0.16], ["Si", -2.72, 2.75, -0.16], ["Si", 2.75, -2.72, -0.16], ["Si", -2.7, 0.02, -2.86], ["Si", 0.03, -2.7, -2.86], ["Si", 2.72, 0.01, -2.85], ["Si", 0.0, 2.73, -2.85]], "-1": [["Si", -1.43, -1.44, -1.26], ["Si", -1.38, 1.34, 1.43], ["Si", 1.43, 1.42, -1.29], ["Si", 1.35, -1.38, 1.42], ["Si", 0.02, 2.72, -2.64], ["Si", -2.73, -0.04, -2.63], ["Si", 2.72, 0.02, -2.64], ["Si", -0.03, -2.73, -2.63], ["Si", -2.73, 2.71, 0.06], ["Si", 2.71, -2.73, 0.06], ["Si", -0.02, 2.71, 2.78], ["Si", 2.75, 2.74, 0.06], ["Si", 2.71, -0.02, 2.78], ["Si", -2.74, 0.0, 2.79], ["Si", 0.0, -2.74, 2.79], ["Si", -2.76, -2.77, 0.07]]}}}, "notes": {"on all the methods": ["Charges from +2 to −2 were calculated, in a supercell of 54 atoms whose images lie 11.5 Å apart. There, at one mean-value k-point, away from Γ, VASP relaxed 43 defect structures with PBEsol, and then, with r²SCAN, the best at each charge that the defect held. A relaxation stops, often at its first step in the second functional, once it is predicted to gain under 4 meV more in the first or 8 meV in the second (16 after its first step), and that gain is counted. One that runs out of steps may have up to 50 meV left. The size correction (after Kumagai and Oba) uses a static permittivity of 11.7. Of the structures in PBEsol, 12 began from random distortions, at charges of +1, 0 and −1. Where PBEsol left other forms near the best there, the lowest few were relaxed in r²SCAN too. Next, two in PBEsol began from the best structure of a nearby charge. Of the forms from PBEsol, the best with the guest on its site was also relaxed in r²SCAN, however high it lay, at +2. That stage found no clearly lower state that is counted. Afterwards the best structure was relaxed again in r²SCAN with another net moment: 2 μB at +2 and 4 μB at +2. Such starting structures were picked by the spins that a hybrid or a second code had found in a first pass, by close d orbitals, or by the next charge's new spin. That gave a lower state, in the first supercell by 1.07 eV at +2 (from 0 to 4 μB). With 2 μB at +2 it came to no usable end.", "Only the nearest neighbours are listed, so longer bonds may be left out.", "Every value leaves out spin–orbit coupling, which in r²SCAN narrows the host's gap by 0.02 eV (2%).", "The host was relaxed with its symmetry kept. On a coarser k-mesh that both codes took, VASP's gap with the supercell's PAW files differs from our DFT code's in HSE06 by +0.010 eV (+0.9%), and in DD-RSH-CAM by +0.034 eV (+3.1%).", "DD-RSH-CAM's share of exact exchange comes from the electronic permittivity in r²SCAN, and wasn't made self-consistent. Fitted to the screening in the random-phase approximation on r²SCAN's bands, its inverse range is 1.23 Å⁻¹.", "The search can still miss a lower structure. In 91 settled defects of a random sample, twelve further random starting structures at each charge that they held lowered the least energy at some Fermi level by over 0.1 eV in 11, in r²SCAN's first supercell. The median of those falls was 0.4 eV (17% of the gap), and the largest 1.9 eV. Counting unstable charges too, 27 of 424 states fell by over 0.1 eV. This record's values include no such further random structures.", "To scale any error here, 0.1 eV is 8.8% of this crystal's gap in HSE06. The tests and other runs of ours that the methods' notes cite mostly used earlier builds of the programs."], "on r²SCAN": ["Aligned by the mean electrostatic potential, HSE06's valence-band top lies 0.26 eV below r²SCAN's, and its conduction-band bottom 0.09 eV above r²SCAN's, whose gap is 0.79 eV with the supercell's settings. Unless it is said below, a deep level stays put while those edges move, so its depth changes by that edge's shift.", "With r²SCAN, VASP also relaxed the states that are stable or nearly so in a larger supercell, of 128 atoms whose images lie 15.4 Å apart, and corrected them likewise. That changed their energies by +0.05 eV at +1, +0.06 eV at 0 and +0.17 eV at −1. In that cell they and the perfect crystal were last relaxed with four k-points in place of one, which by itself changed their energies by up to 0.11 eV, except that a state with a trapped or a widely spread carrier kept one, and takes that change from a state without it. The results include those changes, while the structures are the first cell's. Any other charge takes the change of the nearest one that was repeated. Counting from the valence-band top, the first cell alone gave (0/−1) at 0.96 eV. A still larger cell might move (0/−1) by up to as much again, either way.", "No positive state was found to be stable in the gap (though the crossing (+1/0) lies only 0.14 eV inside the valence band).", "At a charge of 0, with two unpaired electrons and 84% of the atoms' spin on one Cr, it has 4 Si at 2.40 to 2.43 Å, where Si had 4 Si at 2.36 Å. At a charge of −1, with three unpaired electrons and 87% of the atoms' spin on one Cr, it has 4 Si at 2.39 Å, where Si had 4 Si at 2.36 Å.", "Where Cr has a partly filled d or f shell, its levels are less sure, since r²SCAN misplaces such a shell. At a charge of +2 a state with two unpaired electrons lay lowest in PBEsol, but had some of its charge in a band. So the one that was kept, with four unpaired electrons, may be an excited state, and that charge more stable than it seems. At a charge of +1 the defect misses being stable only because an empty level with a wide orbital is taken to move with the valence-band top. If that level is really the defect's own, the defect may turn positive in the gap after all.", "At a charge of +2, +1 and −2, where it isn't stable, the last carriers may be the band's own, which only so small a cell holds near the defect. The level (0/−1) lies inside r²SCAN's own conduction band, and would leave the gap if it moved with that edge to HSE06's. The level (0/−1) lies so near the conduction-band bottom that the charge −1 may not be stable.", "The chemical potentials rest on energies at 0 K in r²SCAN, by our DFT code, of the elements, the host and any competing phases, each relaxed within its symmetry and searched for lower magnetic states in small cells. Those phases were picked from lists of known and predicted crystals by earlier calculations and learned potentials' estimates, so one may have been missed. Unmeasured cells that seem to be only the host with a little of the guest weren't counted."], "on HSE06": ["Our DFT code then relaxed the perfect cell and seven of the defect's structures in HSE06, on the same lattice. The perfect cell's atoms hardly moved. The valence-band top is the perfect cell's highest level, moved by HSE06's step from its k-point to the true top, and the gap of 1.1 eV is HSE06's by our DFT code.", "A carrier is widely spread in the hybrid. In so small a cell such a hole's exchange with itself and the size correction tend to make its level too deep, and it may really be shallow. The levels beside a charge of +1 aren't settled.", "At each structure's end our DFT code searched for a lower electronic state, with the net spin free. The atoms were held in that search, so it can miss a state that is lower only once they have moved. For the states that count it found none more than 0.03 eV lower.", "With r²SCAN, VASP also relaxed the states that are stable or nearly so in a larger supercell, of 128 atoms whose images lie 15.4 Å apart, and corrected them likewise. That changed their energies by +0.05 eV at +1, +0.06 eV at 0 and +0.17 eV at −1. In that cell they and the perfect crystal were last relaxed with four k-points in place of one, which by itself changed their energies by up to 0.11 eV, except that a state with a trapped or a widely spread carrier kept one, and takes that change from a state without it. HSE06 wasn't run in that cell, and its energies at those charges are given the same changes. A still larger cell might move a level by up to as much again, either way. Any other charge takes the change of the nearest one that was repeated.", "As the Fermi level rises through the gap, the defect's charge seems to go from +1 to 0, then −1. (+1/0) isn't settled, and came out 0.03 eV above the valence-band top and 1.11 eV below the conduction-band bottom. (0/−1) lies 0.91 eV above the valence-band top and 0.23 eV below the conduction-band bottom.", "Counting from the valence-band top, the study from r²SCAN's energies, in the same gap, has (0/−1) at 1.06 eV.", "At a charge of +1, with three unpaired electrons and 85% of the atoms' spin on one Cr, it has 4 Si at 2.48 Å, where Si had 4 Si at 2.36 Å, and lies 0.3 Å off the site. At a charge of 0, with two unpaired electrons and 74% of the atoms' spin on one Cr, it has 4 Si at 2.42 to 2.45 Å, where Si had 4 Si at 2.36 Å. At a charge of −1, with three unpaired electrons and 87% of the atoms' spin on one Cr, it has 4 Si at 2.41 Å, where Si had 4 Si at 2.36 Å.", "The defect's own relaxation in HSE06 gained 0.04 eV at +2, 0.05 eV at +1, 0.01 eV at 0, 0.01 eV at −1 and 0.01 eV at −2. At a charge of +1 a carrier has a wide orbital, which in so small a cell gains up to 0.12 eV too much by exchange with itself, so it may be bound that much less.", "At a charge of −1 the defect can capture a hole from the valence-band top, which frees 0.91 eV. The atoms then move, by 2.4 amu^½ Å in mass-weighted distance, and give 0.18 eV to phonons. By the forces that set off that motion, the phonons' mean energy is 32 meV. Any error in HSE06's gap passes into these energies. This isn't the light of a transition within Cr's own d or f shells, which wasn't calculated. This hybrid's light, as it's calculated here, wasn't checked against measurement. In r²SCAN a larger supercell with four k-points makes the relaxation energy 53% lower. With those four the defect's level is a partly filled band, which can hide a real Jahn–Teller distortion, so that cell's value may itself be too low. Neither cell's value is known to be right. This capture's own is the first cell's, so it and the distance, Huang–Rhys factor, barrier and emission that go with it can't be trusted. The zero-phonon line doesn't depend on it.", "Where Cr has a partly filled d or f shell, its levels are less sure, since its starting structures and spins come from semilocal functionals, and a hybrid too can misplace such a shell."], "on DD-RSH-CAM": ["Our DFT code then relaxed the perfect cell and seven of the defect's structures in DD-RSH-CAM, on the same lattice. The perfect cell's atoms hardly moved. The valence-band top is the perfect cell's highest level, moved by DD-RSH-CAM's step from its k-point to the true top, and the gap of 1.1 eV is DD-RSH-CAM's by our DFT code. DD-RSH-CAM's share of exact exchange falls from 100% at short range to 8% at long range, which is the inverse of the crystal's electronic permittivity, and is half way between at 0.4 Å.", "A carrier is widely spread in the hybrid. In so small a cell such a hole's exchange with itself and the size correction tend to make its level too deep, and it may really be shallow. The levels beside a charge of +1 aren't settled.", "At each structure's end our DFT code searched for a lower electronic state, with the net spin free. The atoms were held in that search, so it can miss a state that is lower only once they have moved. For the states that count it found none more than 0.03 eV lower.", "With r²SCAN, VASP also relaxed the states that are stable or nearly so in a larger supercell, of 128 atoms whose images lie 15.4 Å apart, and corrected them likewise. That changed their energies by +0.05 eV at +1, +0.06 eV at 0 and +0.17 eV at −1. In that cell they and the perfect crystal were last relaxed with four k-points in place of one, which by itself changed their energies by up to 0.11 eV, except that a state with a trapped or a widely spread carrier kept one, and takes that change from a state without it. DD-RSH-CAM wasn't run in that cell, and its energies at those charges are given the same changes. A still larger cell might move a level by up to as much again, either way. Any other charge takes the change of the nearest one that was repeated.", "As the Fermi level rises through the gap, the defect's charge seems to go from +1 to 0, then −1. (+1/0) isn't settled, and came out 0.20 eV above the valence-band top and 0.89 eV below the conduction-band bottom. (0/−1) lies 0.87 eV above the valence-band top and 0.22 eV below the conduction-band bottom.", "Counting from the valence-band top, the study from r²SCAN's energies, in HSE06's gap of 1.1 eV, has (0/−1) at 1.06 eV. That puts (0/−1) 0.08 eV below HSE06's conduction-band bottom.", "At a charge of +1, with three unpaired electrons and 83% of the atoms' spin on one Cr, it has 4 Si at 2.52 Å, where Si had 4 Si at 2.36 Å, and lies 0.3 Å off the site. At a charge of 0, with two unpaired electrons and 71% of the atoms' spin on one Cr, it has 4 Si at 2.46 Å, where Si had 4 Si at 2.36 Å. At a charge of −1, with three unpaired electrons and 84% of the atoms' spin on one Cr, it has 4 Si at 2.43 Å, where Si had 4 Si at 2.36 Å.", "The defect's own relaxation in DD-RSH-CAM gained 0.07 eV at +2, 0.11 eV at +1, 0.06 eV at 0, 0.04 eV at −1 and 0.04 eV at −2. At a charge of +1 a carrier has a wide orbital, which in so small a cell gains up to 0.16 eV too much by exchange with itself, so it may be bound that much less.", "At a charge of −1 the defect can capture a hole from the valence-band top, which frees 0.87 eV. The atoms then move, by 2.7 amu^½ Å in mass-weighted distance, and give 0.19 eV to phonons. By the forces that set off that motion, the phonons' mean energy is 30 meV. Any error in DD-RSH-CAM's gap passes into these energies. This isn't the light of a transition within Cr's own d or f shells, which wasn't calculated. This hybrid's light, as it's calculated here, wasn't checked against measurement. In r²SCAN a larger supercell with four k-points makes the relaxation energy 53% lower. With those four the defect's level is a partly filled band, which can hide a real Jahn–Teller distortion, so that cell's value may itself be too low. Neither cell's value is known to be right. This capture's own is the first cell's, so it and the distance, Huang–Rhys factor, barrier and emission that go with it can't be trusted. The zero-phonon line doesn't depend on it.", "Where Cr has a partly filled d or f shell, its levels are less sure, since its starting structures and spins come from semilocal functionals, and a hybrid too can misplace such a shell."]}, "run_times": ["HSE06 single point, with a search for lower states, in our DFT code (54 atoms): 11 s on one H100.", "HSE06 relaxation, with a search for lower states, in our DFT code, 5 runs (54 atoms): 13 to 21 s each on one H200.", "HSE06 band edges of the host in our DFT code (2 atoms): 5 s on 16 vCPUs (AMD EPYC).", "HSE06 relaxation, with a search for lower states, in our DFT code, 2 runs (54 atoms): 273 to 321 s each on 8 vCPUs (AMD EPYC, Intel Xeon).", "HSE06 relaxation, with a search for lower states, in our DFT code, 2 runs (54 atoms): 22 to 31 s each on one H100.", "DD-RSH-CAM single point, with a search for lower states, in our DFT code, 2 runs (54 atoms): 13 to 21 s each on one H200.", "DD-RSH-CAM relaxation, with a search for lower states, in our DFT code (54 atoms): 10 s on one H100.", "DD-RSH-CAM band edges of the host in our DFT code (2 atoms): 6 s on 16 vCPUs (AMD EPYC).", "DD-RSH-CAM relaxation, with a search for lower states, in our DFT code, 6 runs (54 atoms): 26 to 42 s each on one H200.", "DD-RSH-CAM relaxation, with a search for lower states, in our DFT code, 2 runs (54 atoms): 852 to 1,074 s each on 8 vCPUs (Intel Xeon).", "HSE06 single point, with a search for lower states, in our DFT code (54 atoms): 16 s on one H200.", "HSE06 single point of a reference in our DFT code, 2 runs (2 atoms): 7 to 29 s each on 8 vCPUs (AMD EPYC).", "r²SCAN single point, with a search for lower states, in our DFT code, 3 runs (54 atoms): 30 to 63 s each on 8 vCPUs (AMD EPYC, Intel Xeon).", "r²SCAN single point of a reference in our DFT code, 2 runs (2 atoms): 2 to 8 s each on 8 vCPUs (AMD EPYC)."]}